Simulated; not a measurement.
{"formula": "Mn4FeO8", "space_group": "C2/m", "property": "orbital make-up of the electronic states", "method": {"name": "r²SCAN+U (U = 1.7 eV on Mn and 2.5 eV on Fe), with Löwdin's projections of the states", "program": "our DFT code", "known_error": "In our tests on eleven compounds of Cr to Ni, VASP's U, which acts on other orbitals than our DFT code's, gave the d states 1 to 9 points more of the valence edge, in one made the lowest empty state another band's, and moved the d states' centre up by up to 0.4 eV and the anion's p down by up to 0.6 in the five where those were compared, while another choice of orbitals often changes a share by 10 to 60% of itself."}, "notes": ["Our DFT code projects the states on free atoms' orbitals, made orthogonal by Löwdin's method, and our own script averages over energy, so counts and shares are approximate.", "A shell's centre is the mean energy of the middle 80% of its filled states, over all its element's atoms, and its marks are the means around their 10% and 90% points. Its count includes its share of the bonds, so a formally empty shell has one too.", "What a shell has below the lowest energy that is counted, as in the 2s bands of N, O and F, is left out, so its count can be short.", "Energies are from the valence-band top, and states are counted down to −12 eV. A shell may have gaps between its marks, so its centre is a mean and needn't be a level. Weight in a distant band can pull a mark far out, and the centre too.", "The U lowers the filled states of the shell that it acts on and raises the empty ones, so these figures depend on its size.", "The shares of the highest filled and the lowest empty state are means over any states that are degenerate with them. Those within 0.3 eV can differ, since a flatter band nearby can outweigh that state.", "The rest of the states lies in shells that aren't named, such as most elements' outer s, or in no orbital, as between the atoms. Most metals' empty p shells aren't projected on, so their neighbours' counts and shares take in part of that weight.", "The remaining notes are on the crystal's structure and ground state.", "In our tests on oxides, the gap in r²SCAN with a U missed measured ones by 0.5 eV on average, and was about as often too wide as too narrow.", "r²SCAN+U can choose the wrong magnetic order, or give one to a crystal that really has none."], "caution": "The crystal's structure or ground state is in some doubt; see the notes after the results.", "values": {"filled_shells": {"Mn 3d": {"electrons_per_atom": 4.9, "centre_eV": -4.73, "lower_mark_eV": -7.2, "upper_mark_eV": -2.3}, "Fe 3d": {"electrons_per_atom": 5.7, "centre_eV": -6.9, "lower_mark_eV": -8.1, "upper_mark_eV": -2.9}, "O 2p": {"electrons_per_atom": 5.0, "centre_eV": -4.43, "lower_mark_eV": -6.9, "upper_mark_eV": -2.1}}, "shares_within_0.3_eV_of_the_valence_band_top_percent": {"O 2p": 49, "Mn 3d": 42, "Fe 3d": 7, "the rest": 3}, "shares_within_0.3_eV_of_the_conduction_band_bottom_percent": {"Mn 3d": 49, "O 2p": 38, "Fe 3d": 5, "the rest": 7}, "shares_of_the_highest_filled_state_percent": {"O 2p": 48, "Mn 3d": 40, "Fe 3d": 10, "the rest": 2}, "shares_of_the_lowest_empty_state_percent": {"Mn 3d": 54, "O 2p": 39, "the rest": 7}, "other_spins_edge_below_the_valence_band_top_eV": 1.02, "other_spins_edge_above_the_conduction_band_bottom_eV": 0.92, "top_and_bottom_have_opposite_spins": false}, "structure": {"cell": {"a": 10.406, "b": 5.741, "c": 6.092, "beta": 123.7}, "sites": [["Mn", "2a", 0, 0, 0], ["Mn", "2d", 0, 0.5, 0.5], ["Mn", "4e", 0.25, 0.25, 0], ["Fe", "2b", 0, 0.5, 0], ["O", "4i", 0.2588, 0, 0.2154], ["O", "4i", 0.2644, 0, 0.809], ["O", "8j", 0.0288, 0.2463, 0.8051]], "relaxed_in": "r²SCAN+U (U = 1.7 eV on Mn and 2.5 eV on Fe)", "starting_structure": "a calculated one from the Materials Project"}, "ground_state": {"method": "r²SCAN+U", "program": "our DFT code", "energy_above_hull_meV_per_atom": 92, "magnetic_order": "ferrimagnetic"}, "notes_on_the_results": {"notes": ["The remaining notes are on the crystal's structure and ground state.", "The electrons with a U may settle in several states, and this is the lowest that a search found in this cell."]}, "run_times": {"this_property": ["Our DFT code, r²SCAN+U single point with density of states (13 atoms, 294 k-points, 1,859-point k-mesh for the density of states, spin-polarised): 81 s on 16 vCPUs (AMD EPYC)."]}}